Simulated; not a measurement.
{"formula": "V6Mo", "space_group": "R-3", "property": "plasma frequency and Fermi velocity", "method": {"name": "r²SCAN", "program": "The DFT code and BoltzTraP2 26.3.1", "known_error": "In our tests on 28 metals, its plasma frequencies missed the measured ones by 13% in the median and were mostly too high, most of all in the magnets Fe and FeSn, at 1.7 and 2.6 times the measured."}, "notes": ["BoltzTraP2 interpolated the bands from 2922 irreducible k-points. The sums over the Fermi surface are at 300 K, without spin–orbit coupling. The plasma frequency is Drude's, unscreened. All electrons are taken to have one mean free path λ, which isn't calculated. Correlations that make electrons heavier are left out."], "caution": "The crystal's structure or ground state is in some doubt; see the notes after the results.", "values": {"plasma_frequency_eV": 5.72, "rms_fermi_velocity_1e5_m_per_s": 3.55, "resistivity_times_mean_free_path_1e-16_ohm_m2": 6.04, "lowest_plasma_frequency_eV": 5.5, "highest_plasma_frequency_eV": 5.82, "resistivity_times_mean_free_path_along_best_axis_1e-16_ohm_m2": 5.99, "resistivity_times_mean_free_path_along_worst_axis_1e-16_ohm_m2": 6.06}, "structure": {"cell": {"a": 11.189, "c": 2.629}, "sites": [["V", "18f", 0.049, 0.2414, 0.6763], ["Mo", "3a", 0, 0, 0]], "relaxed_in": "r²SCAN", "starting_structure": "a calculated one from the Alexandria database"}, "ground_state": {"method": "r²SCAN", "program": "dft", "energy_above_hull_meV_per_atom": 16, "magnetic_order": "none"}, "notes_on_the_results": {"notes": ["The plasma frequency is 5.82 eV in the ab plane and 5.50 along c, with a root mean square of 5.72.", "The resistivity times λ is 6.06 × 10⁻¹⁶ Ω m² in the ab plane and 5.99 along c, with a harmonic mean of 6.04.", "The remaining notes are on the crystal's structure and ground state.", "Another structure of this formula, one built by analogy with a form of V₃W₃Mo, in space group C2/m, lies 8 meV per atom below the crystal."]}, "run_times": {"this_property": ["r²SCAN single point with band energies (7 atoms, 540 k-points, bands at 181 k-points): 16 s on 4 vCPUs (AMD EPYC).", "r²SCAN single point with band energies, 7 runs (7 atoms, 540 k-points): from 6 s (bands at 320 k-points) to 16 s (bands at 1,461 k-points) on 16 vCPUs (AMD EPYC), summing to 74 s.", "BoltzTraP2, band interpolation and Boltzmann transport, 4 runs (7 atoms, 10 bands): from 13 s (181 irreducible k-points) to 73 s (2,922 irreducible k-points) on 4 vCPUs (Intel Xeon), summing to 1.9 min.", "Together these used 28 vCPU-minutes."]}}